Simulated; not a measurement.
{"formula": "Ac2MgZrO6", "space_group": "P2_1/c", "property": "refractive index and optical absorption", "method": {"name": "r²SCAN by independent particles, moved to HSE06's gap, without excitons, local fields, phonons or spin–orbit coupling", "program": "dft", "known_error": "In our tests on 54 crystals with direct gaps over 1.2 eV, it missed the refractive index measured below the gap by 3% on average, while Abbe numbers were about a quarter too high, and absorption near the edge was often only half the measured."}, "notes": ["The onsets share the error of HSE06's gap. In our tests on 19 crystals other than halides to which it gave over 6 eV, HSE06 missed the measured gap, mostly an edge of absorption, by 0.65 eV on average, and was usually too narrow.", "The remaining notes are on the crystal's structure and ground state.", "The gap in r²SCAN is typically 20 to 30% too narrow, by our tests."], "caution": "Some of these results are doubtful; see the notes after them.", "values": {"refractive_index_at_long_wavelengths": 2.01, "electronic_permittivity": 4.05, "refractive_index_at_589_nm": 2.05, "refractive_index_at_589_nm_by_polarisation": {"at 23° from c": 2.04, "along b": 2.04, "at 12° from a": 2.06}, "birefringence_at_long_wavelengths": 0.019, "birefringence_at_589_nm": 0.021, "abbe_number": 46, "onset_of_direct_absorption_at_1_per_μm_eV": 6.28, "onset_above_band_gap_eV": 0.14, "onset_of_direct_absorption_at_10_per_μm_eV": 6.52, "direct_absorption_at_589_nm_per_μm": 0, "efficiency_of_an_ideal_solar_cell_0.5_μm_thick_by_direct_absorption_percent": 0.0}, "structure": {"cell": {"a": 5.802, "b": 5.817, "c": 10.036, "beta": 125.19}, "sites": [["Mg", "2a", 0, 0, 0], ["Ac", "4e", 0.2424, 0.029, 0.7491], ["Zr", "2d", 0.5, 0, 0.5], ["O", "4e", 0.1772, 0.2159, 0.4595], ["O", "4e", 0.2415, 0.7174, 0.4579], ["O", "4e", 0.328, 0.0182, 0.2508]], "relaxed_in": "r²SCAN", "starting_structure": "a calculated one from the Alexandria database"}, "ground_state": {"method": "r²SCAN", "program": "dft", "energy_above_hull_meV_per_atom": 0, "magnetic_order": "none"}, "notes_on_the_results": {"notes": ["Every transition is moved up by 1.05 eV, which makes the least direct gap 6.15 eV, as in HSE06. That is also its band gap.", "The transition across r²SCAN's least direct gap, at Γ, is weak: its Kane energy 2|p|²/m is 0.12 eV, as a mean over polarisations. The first transition at that point whose mean Kane energy is 1 eV or more lies 0.82 eV higher.", "Some polarisation reaches 1 per μm at 6.25 eV, and at 6.39 eV all of them do, a spread of 0.14 eV. The first polarisation lies along b and the last at 7° from a, 90° apart.", "Up to 13 eV, the mean ε₂, smoothed by 0.1 eV, has peaks of 4.9 at 7.5 eV, 6.1 at 9.7 eV and 5.5 at 11.9 eV.", "Spin–orbit coupling, which is left out, narrows the least direct gap by 0.05 eV, and may move the onsets by as much."]}, "run_times": {"this_property": ["HSE06 single point with band energies (20 atoms, 24 k-points, bands at 7 k-points): 23 s on 32 vCPUs (Intel Xeon).", "r²SCAN single point with independent-particle optics, 2 runs (20 atoms, 75 k-points): 67 s (1 k-point for the optics, 96 empty bands) and 27 min (118 empty bands, k·p interpolation between the k-points) on 4 vCPUs (Intel Xeon).", "Together these used 2.1 vCPU-hours."]}}